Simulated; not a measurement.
{"formula": "Y7Al", "space_group": "Fm-3m", "property": "Bader charges", "method": {"name": "r²SCAN, with Bader's analysis of the density", "program": "our DFT code", "known_error": "In our tests on over 100 crystals, our DFT code's and VASP's mean charges of an element differed by 0.01 e in the median, and by about 0.3 e at most, in perchlorates, where our DFT code's match a calculation with all the electrons."}, "notes": ["A Bader charge is not an oxidation state: in a salt it's usually smaller, and in an alloy it also counts how the atoms share the space.", "Our own script averages the atoms' charges, and gives any maximum of the density on a bond between two like atoms of a non-metal or metalloid to those atoms.", "Electrons between the atoms, as in an electride, count as an atom's unless the density has a maximum there."], "caution": "Some of these results are doubtful; see the notes after them.", "structure": {"cell": {"a": 9.948}, "sites": [["Y", "4a", 0, 0, 0], ["Y", "24d", 0, 0.25, 0.25], ["Al", "4b", 0.5, 0.5, 0.5]], "relaxed_in": "r²SCAN", "starting_structure": "a calculated one from the Alexandria database"}, "values": {"mean_charges_e": {"Y": null, "Al": -2.26}, "mean_basin_volumes_Å3": {"Y": 27.4, "Al": 45.6}, "electrons_outside_the_atoms_per_formula_unit": null}, "ground_state": {"method": "r²SCAN", "program": "our DFT code", "energy_above_hull_meV_per_atom": 140, "magnetic_order": "none"}, "notes_on_the_results": {"notes": ["The density has maxima away from the nuclei, whose 0.97 electrons per formula unit belong to no atom.", "Some are so faint that a small change of the density could remove them. Y has +0.46 e with them and about +0.32 without, so its charge is not settled.", "The basins leave out 4% of the cell, where the density is under 0.001 electrons per bohr³ or belongs to no atom."]}, "run_times": {"this_property": ["Our DFT code, r²SCAN single point with Bader charges (8 atoms, 7×7×7 k-mesh): 85 s on 4 vCPUs (Intel Xeon)."]}}